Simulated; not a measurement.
{"formula": "Ba2ZnS3", "space_group": "Pnma", "property": "surface energy and band edges", "of": {"face": "(0 0 1)", "terminations": ["Ba, with S at 0.28 Å beneath it as cut", "Zn, with S at 0.56 Å beneath it as cut"]}, "method": {"name": "r²SCAN+rVV10 on a slab, with HSE06 for the band edges that are marked so", "program": "dft", "known_error": "In our tests on ten faces, ionisation energies were on average 0.4 eV off in HSE06 and 0.8 in r²SCAN, and up to 1.1 and 1.7 too low (MgO), and seven faces' affinities 0.3 and 0.4 eV off on average, and up to 0.9 and 1.2; the surface energy is untested."}, "notes": ["The band edges are the crystal's own, and leave out the face's states in the gap, which either side may hold.", "The cut breaks 10.7 Ba–S (3.18 to 3.25 Å) and 2.7 Zn–S (2.35 Å) bonds per nm², for the two new faces together.", "The slab's two sides differ, so its energy and stress are their means, and any pair of numbers is in the order of the terminations.", "The slab is bare and stoichiometric. A learned potential (PET-OMat) chose its cut and starting positions, from which r²SCAN+rVV10 relaxed it, with its middle held. A reconstruction may have been missed.", "The remaining notes are on the crystal's structure and ground state.", "The gap in r²SCAN+rVV10 is typically 20 to 30% too narrow, by our tests."], "values": {"mean_surface_energy_J_per_m2": 0.63, "ionisation_energy_eV": [4.24, 5.6], "electron_affinity_eV": [1.87, 3.23], "ionisation_energy_hse06_eV": [4.59, 5.92], "electron_affinity_hse06_eV": [1.6, 2.92], "filled_surface_states_above_valence_top_eV": 0.14, "mean_tensile_surface_stress_averaged_over_directions_N_per_m": 0.6, "outer_atoms_move_out_from_slab_middle_A": [{"Ba": -0.23}, {"Zn": -0.49}]}, "structure": {"cell": {"a": 8.78, "b": 4.242, "c": 16.987}, "sites": [["Ba", "4c", 0.0808, 0.25, 0.2124], ["Ba", "4c", 0.2481, 0.25, 0.9553], ["Zn", "4c", 0.1358, 0.25, 0.6348], ["S", "4c", 0.1813, 0.25, 0.771], ["S", "4c", 0.3714, 0.25, 0.5714], ["S", "4c", 0.491, 0.25, 0.102]], "relaxed_in": "r²SCAN+rVV10", "starting_structure": "a calculated one from the Materials Project", "slab": {"atoms": 48, "thickness_A": 34.0, "surface_cell": {"a": 4.24, "b": 8.78, "gamma": 90.0}}}, "ground_state": {"method": "r²SCAN+rVV10", "program": "dft", "energy_above_hull_meV_per_atom": 0, "magnetic_order": "none"}, "run_times": {"this_property": ["The learned potential PET-OMat, first guess at the structure, which DFT may not use (24 atoms): 11 s on 4 vCPUs (AMD EPYC).", "The learned potential PET-OMat, screening and relaxations of candidate slabs, 4 runs: from 70 s (at most 128 atoms, 1 face) to 7.6 min (at most 128 atoms, 14 faces) on 16 vCPUs (AMD EPYC), summing to 14 min.", "r²SCAN+rVV10 single point, 15 runs: from 9 s (24 atoms, 40 k-points) to 57 s (72 atoms, 10 k-points, cell with vacuum) on 16 vCPUs (AMD EPYC), summing to 7.2 min.", "r²SCAN+rVV10 single point, 4 runs: from 16 s (24 atoms, 30 k-points) to 33 s (48 atoms, 3 k-points, cell with vacuum) on 4 vCPUs (AMD EPYC), summing to 87 s.", "r²SCAN+rVV10 relaxation in a fixed cell, 10 runs (cell with vacuum): from 20 s (24 atoms, 8 k-points, 5 steps) to 55 s (72 atoms, 4 k-points, 6 steps) on 16 vCPUs (AMD EPYC), summing to 6.2 min.", "r²SCAN+rVV10 single point with band energies, 5 runs (cell with vacuum): from 75 s (48 atoms, 15 k-points, bands at 26 k-points) to 2.9 min (72 atoms, 10 k-points, bands at 21 k-points) on 16 vCPUs (AMD EPYC), summing to 11 min.", "r²SCAN+rVV10 single point with band energies, 2 runs (24 atoms, bands at 1 k-point): 12 s (18 k-points) and 17 s (24 k-points) on 4 vCPUs (AMD EPYC).", "HSE06 single point (24 atoms, 24 k-points): 35 s on 32 vCPUs (AMD EPYC).", "HSE06 single point, 5 runs (cell with vacuum): from 40 s (24 atoms, 6 k-points) to 2.2 min (48 atoms, 3 k-points) on 16 vCPUs (AMD EPYC), summing to 6.0 min.", "Together these used 12 vCPU-hours.", "These runs were for 5 cuts of its faces together."]}}